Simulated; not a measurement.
{"formula": "MgGa2Al6", "space_group": "C2/m", "property": "Bader charges", "method": {"name": "r²SCAN, with Bader's analysis of the density", "program": "our DFT code", "known_error": "In our tests on over 100 crystals, our DFT code's and VASP's mean charges of an element differed by 0.01 e in the median, and by about 0.3 e at most, in perchlorates, where our DFT code's match a calculation with all the electrons."}, "notes": ["Sites are numbered by element in the order of the structure's list, and are given only where an element's atoms differ by 0.05 e or more.", "A Bader charge is not an oxidation state: in a salt it's usually smaller, and in an alloy it also counts how the atoms share the space.", "Our own script averages the atoms' charges, and gives any maximum of the density on a bond between two like atoms of a non-metal or metalloid to those atoms.", "Electrons between the atoms, as in an electride, count as an atom's unless the density has a maximum there."], "structure": {"cell": {"a": 12.369, "b": 4.033, "c": 6.378, "beta": 109.34}, "sites": [["Mg", "2a", 0, 0, 0], ["Ga", "4i", 0.4422, 0, 0.6685], ["Al", "4i", 0.1123, 0, 0.6587], ["Al", "4i", 0.2263, 0, 0.3347], ["Al", "4i", 0.3277, 0, 0.9992]], "relaxed_in": "r²SCAN", "starting_structure": "a calculated one from the Alexandria database"}, "values": {"mean_charges_e": {"Mg": 1.55, "Ga": -0.91, "Al": 0.04}, "charges_of_unlike_sites_e": {"Al1": 0.14, "Al2": 0.05, "Al3": -0.06}, "mean_basin_volumes_Å3": {"Mg": 5.9, "Ga": 21.8, "Al": 16.8}}, "ground_state": {"method": "r²SCAN", "program": "our DFT code", "energy_above_hull_meV_per_atom": 79, "magnetic_order": "none"}, "run_times": {"this_property": ["Our DFT code, r²SCAN single point with Bader charges (9 atoms, 648 k-points): 10 s on 16 vCPUs (AMD EPYC)."]}}